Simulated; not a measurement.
{"formula": "Ba2ZnSbP", "space_group": "P2_1/m", "property": "dielectric response", "method": {"name": "r²SCAN perturbation theory for the field, and r²SCAN+rVV10 finite displacements for the vibrations, at 0 K", "program": "dft", "known_error": "In our tests against measurements, in r²SCAN, electronic permittivities of main-group and closed-shell compounds were typically 4% too high (65 crystals), and static ones under 20 were 4% off (85, mostly measured at room temperature)."}, "notes": ["In our tests on crystals that have gaps under 1.5 eV and no Pb or Bi, the electronic permittivity was up to 40% off.", "The indices and the reflectance, at normal incidence, hold well below the gap and above the vibrations, and the polarisability is by Clausius and Mossotti's relation. A single permittivity is a mean over directions, and the single index and the reflectance follow from the mean electronic permittivity. The principal indices are listed lowest first, and the birefringence is their spread.", "Tensors have x along a and y in the plane of a and b, and a Born tensor is that of the atom at its site's listed position, with a row for each direction of the field. An element's sites are numbered in the structure's order.", "The listed frequencies are harmonic, at Γ and transverse, with each degenerate set given once. Stability away from Γ wasn't calculated.", "The values leave out spin–orbit coupling.", "The remaining notes are on the crystal's structure and ground state.", "Without spin–orbit coupling, a narrow gap in r²SCAN+rVV10 of a compound of Sb, Te, Hg or Tl can be too wide as well as too narrow."], "caution": "Some of these results are doubtful; see the notes after them.", "structure": {"cell": {"a": 7.73, "b": 4.583, "c": 9.902, "beta": 106.8}, "sites": [["Ba", "2e", 0.1944, 0.25, 0.396], ["Ba", "2e", 0.2333, 0.25, 0.9665], ["Zn", "2e", 0.5196, 0.25, 0.7391], ["Sb", "2e", 0.6732, 0.25, 0.3034], ["P", "2e", 0.8245, 0.25, 0.8259]], "relaxed_in": "r²SCAN+rVV10", "starting_structure": "a calculated one from the Alexandria database"}, "values": {"static_permittivity": 18.0, "electronic_permittivity": 9.29, "ionic_permittivity": 8.7, "refractive_index": 3.05, "principal_refractive_indices": [2.679, 3.035, 3.388], "birefringence": 0.709, "reflectance_below_the_gap": 0.256, "electronic_polarisability_Å3_per_formula_unit": 29.4, "static_permittivity_tensor": [[18.9, 0, 1.6], [0, 20.1, 0], [1.6, 0, 14.9]], "electronic_permittivity_tensor": [[8.71, 0, 0.88], [0, 11.5, 0], [0.88, 0, 7.68]], "born_charges_e": [{"site": "Ba1", "mean": 2.56, "tensor": [[2.33, 0, 0.02], [0, 2.6, 0], [-0.07, 0, 2.76]]}, {"site": "Ba2", "mean": 2.7, "tensor": [[2.77, 0, 0.1], [0, 2.44, 0], [0.2, 0, 2.89]]}, {"site": "Zn", "mean": 1.37, "tensor": [[1.39, 0, 0.66], [0, 2.73, 0], [0.63, 0, 0]]}, {"site": "Sb", "mean": -3.12, "tensor": [[-2.59, 0, -0.14], [0, -4.31, 0], [-0.15, 0, -2.47]]}, {"site": "P", "mean": -3.52, "tensor": [[-3.9, 0, -0.63], [0, -3.47, 0], [-0.6, 0, -3.18]]}], "infrared_active_frequencies_cm-1": [54, 71, 79, 82, 85, 106, 121, 149, 167, 200, 205, 342], "permittivity_that_each_adds": [1.34, 0.39, 0.13, 1.3, 1.7, 0.13, 0.06, 1.39, 0.03, 0.98, 0.75, 0.49], "other_optical_frequencies_cm-1": [47, 49, 56, 63, 67, 79, 86, 88, 103, 114, 150, 162, 201, 206, 352], "highest_polar_longitudinal_frequency_cm-1": 370}, "ground_state": {"method": "r²SCAN+rVV10", "program": "dft", "energy_above_hull_meV_per_atom": 8, "magnetic_order": "none"}, "notes_on_the_results": {"notes": ["The least direct gap is only 0.64 eV in r²SCAN+rVV10, whose gaps are usually too narrow, so the electronic permittivity and the figures that grow with it may be too large. In our tests r²SCAN's ε∞ was 7% above measurement in GaAs, but 29% in Cu₂O, whose band edge has d states.", "Of the 8.70 that the ions add to the mean permittivity, 1.70 comes from the vibration at 85 cm⁻¹ (kinetic energy 50% Ba and 47% Sb), 1.39 from that at 149 cm⁻¹ (60% Zn and 39% Sb) and 1.34 from that at 54 cm⁻¹ (85% Ba and 11% Sb). The polar vibrations' mean frequency, weighted by what each adds and taken over inverse squares, is 88 cm⁻¹.", "The lowest optical vibration's kinetic energy is 48% Ba and 42% Sb, and the highest one's 77% P and 22% Zn.", "The structure's symmetry forbids piezoelectricity."]}, "run_times": {"this_property": ["r²SCAN+rVV10 finite-difference Γ-point phonons with their ground state (10 atoms, 120 k-points): 1.9 min on 16 vCPUs (AMD EPYC).", "r²SCAN DFPT permittivity and Born charges with their ground state (10 atoms, 120 k-points, further k-points of its own for the field's response): 97 s on 16 vCPUs (AMD EPYC).", "Together these used 57 vCPU-minutes."]}}